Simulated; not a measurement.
{"formula": "Ca2Ge0.25Si0.75O4", "space_group": "Pnma", "property": "random alloy", "of": {"alloy": "Ca2Ge1-xSixO4", "x": 0.75}, "method": {"name": "r²SCAN on a special quasirandom cell of 112 atoms, at 0 K and without the entropy of mixing; the gap is HSE06's without spin–orbit coupling, self-consistent on one k-point, plus what a dense mesh adds in the end members, and with degenerate band edges averaged", "program": "The DFT code, and icet 4.0 for the arrangement", "known_error": "In our tests on crystals other than halides to which it gave 4 to 6 eV, HSE06 missed 14 measured band gaps by 0.4 eV on average, nearly always too narrow, and 28 edges of absorption by as much, either way."}, "notes": ["In our tests two codes' mixing energies differed by up to 1.3 meV per atom, which here would be 0.05 eV in the interaction parameter.", "The cell holds only 4 Ge atoms, so it is a rough stand-in for a random alloy, above all for the bowing.", "The distances are means over each shared site's 4 nearest atoms.", "Coordinates of k are in the reciprocal axes of the conventional cell."], "structure": {"cell": {"a": 11.255, "b": 6.754, "c": 5.116}, "sites": [["Ca", "4a", 0, 0, 0], ["Ca", "4c", 0.2196, 0.25, 0.4909], [{"Ge": 0.25, "Si": 0.75}, "4c", 0.4037, 0.25, 0.9279], ["O", "4c", 0.0409, 0.25, 0.7053], ["O", "4c", 0.4073, 0.25, 0.2514], ["O", "8d", 0.1626, 0.5525, 0.2935]], "relaxed_in": "r²SCAN", "starting_structure": "one between the relaxed Ca2GeO4 and Ca2SiO4, both begun in the structure of Ca2GeO4, which is a measured one from the Crystallography Open Database"}, "values": {"band_gap_eV": 5.76, "band_gap_with_spin_orbit_eV": 5.76, "gap_type": "indirect", "valence_top_at": "zone-boundary point k = (0, 0, 0.5)", "conduction_bottom_at": "Γ", "least_direct_gap_eV": 5.94, "bowing_at_this_x_eV": 0.29, "end_members_gaps_in_this_structure_eV": {"Ca2GeO4": 5.46, "Ca2SiO4": 5.94}, "mixing_energy_meV_per_atom": 1.2, "interaction_parameter_eV_per_shared_site": 0.047, "formation_energy_eV_per_atom": -3.195, "density_g_per_cm3": 3.13, "volume_Å3_per_atom": 13.89, "volume_above_vegards_law_percent": 0.0, "mean_nearest_neighbour_distances_Å": {"Ge–O": 1.76, "Si–O": 1.64}}, "ground_state": {"method": "r²SCAN", "program": "dft", "energy_above_hull_meV_per_atom": 1}, "notes_on_the_results": {"notes": ["The structure is the supercell's average, in Ca2GeO4's symmetry, and the atoms lie up to 0.11 Å from its sites. A learned potential took the relaxation's first steps, and DFT finished it.", "The formation energy is relative to fcc Ca, diamond Si, diamond Ge and O₂ molecules."]}, "run_times": {"this_property": ["r²SCAN single point, 2 runs (28 atoms): 15 s (24 k-points, spin-polarised) and 32 s (108 k-points) on 4 vCPUs.", "r²SCAN relaxation (28 atoms, 24 k-points, 4 steps): 16 s on 4 vCPUs (AMD EPYC 9R45).", "r²SCAN single point with band energies, 2 runs (28 atoms, 24 k-points): 6 s (bands at 16 k-points) and 9 s (bands at 52 k-points) on 16 vCPUs (AMD EPYC).", "The learned potential PET-MAD, first guess at the structure, which DFT may not use (28 atoms): 14 s on 4 vCPUs (AMD EPYC).", "r²SCAN single point, 3 runs (28 atoms): from 12 s (24 k-points, spin-polarised) to 26 s (32 k-points) on 4 vCPUs (AMD EPYC), summing to 61 s.", "r²SCAN single point (28 atoms, 108 k-points): 10 s on 16 vCPUs (AMD EPYC).", "r²SCAN relaxation, 2 runs (4 steps): 8 s (28 atoms, 24 k-points) and 63 s (112 atoms, 2×2×2 k-mesh) on 16 vCPUs (AMD EPYC).", "r²SCAN single point with band energies, 3 runs: from 9 s (28 atoms, 24 k-points, bands at 25 k-points) to 20 s (112 atoms, 1 k-point, bands at 3 k-points) on 16 vCPUs (AMD EPYC), summing to 43 s.", "r²SCAN single point with band energies, 2 runs (28 atoms, 4 k-points, bands at 3 k-points): 13 s each on 4 vCPUs (AMD EPYC).", "The learned potential PET-MAD, relaxations of the shaken end members, with the choice of their supercell (112 atoms): 67 s on 4 vCPUs (AMD EPYC).", "HSE06 single point with band energies, 4 runs (28 atoms, bands at 3 k-points): from 23 s (18 k-points) to 37 s (4 k-points) on 16 vCPUs (AMD EPYC), summing to 1.9 min.", "icet and the learned potential PET-MAD, search for a special quasirandom structure, and its relaxation to start DFT from (112 atoms): 45 s on 4 vCPUs (AMD EPYC).", "r²SCAN+SOC single point with band energies, 2 runs (28 atoms, 4 k-points, bands at 3 k-points): 13 to 15 s each on 16 vCPUs (AMD EPYC).", "HSE06 single point with unfolded bands (112 atoms, 1 k-point, bands at 3 k-points): 21 min on 16 vCPUs (AMD EPYC).", "Together these used 7.2 vCPU-hours.", "Its runs, timed or not, include those on its pure end members."]}}